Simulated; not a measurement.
{"formula": "Hf4PtAg", "space_group": "P4/mmm", "property": "optical response and colour of a metal", "method": {"name": "r²SCAN", "program": "dft", "known_error": "In our tests on 21 metals, its reflectance near 633 nm missed the measured one by 4 percentage points in the median, but by 19 to 28 in copper, TiN and AuAl₂, and in an earlier test by 38 in VN."}, "notes": ["The spectrum is that of independent particles, without local fields or spin–orbit coupling. The free electrons' damping isn't calculated, but taken as 0.1 eV. The transitions between bands are smeared by 0.1 eV, and their lifetimes, which would smooth peaks and dips, are left out.", "A reflectance is a flat surface's at normal incidence, and the colour is that of its mirror reflection in daylight. They and ε are means over polarisations. The film is free-standing and has that mean ε, and the sunlight is AM1.5G. The sphere is far smaller than the wavelength, and a value for a range is a mean over photon energy. The dip is the lowest clear local minimum from 390 to 750 nm, and its place is only rough.", "The lowest plasmon is taken as the first energy at which ε₁ rises through zero with an ε₂ under 2, or under 5 if that zero is sharp. The strongest peak of energy loss can lie far higher. Over 8 eV ε₁ often grazes zero, so the plasmon can be many eV wide, and another zero could have counted. Its energy hasn't been tested against measurement."], "structure": {"cell": {"a": 3.271, "c": 11.165}, "sites": [["Hf", "2g", 0, 0, 0.3295], ["Hf", "2h", 0.5, 0.5, 0.1508], ["Pt", "1a", 0, 0, 0], ["Ag", "1d", 0.5, 0.5, 0.5]], "relaxed_in": "r²SCAN", "starting_structure": "a calculated one, made by putting other elements into a structure from the Materials Project or the Crystallography Open Database and relaxing it with the learned potential PET-OMat"}, "values": {"unscreened_plasma_energy_of_free_electrons_eV": 3.89, "least_unscreened_plasma_energy_over_polarisations_eV": 2.7, "polarisation_of_plasmon_and_onset": "across c", "lowest_plasmon_eV": 13.42, "interband_onset_eV": null, "reflectance_percent": {"450 nm": 48, "550 nm": 57, "633 nm": 50, "650 nm": 49}, "permittivity_at_633_nm": {"ε1": 6.6, "ε2": 20}, "dip_in_reflectance": {"wavelength_nm": 460, "reflectance_percent": 48}, "interband_ε2": {"0.5 eV": 51, "0.75 eV": 43, "1 eV": 31, "1.25 eV": 28, "1.5 eV": 29, "2 eV": 21, "3 eV": 18, "5 eV": 8.7}, "colour_CIELAB": {"L*": 79, "a*": -6, "b*": 5, "C*": 8}, "sunlight_absorbed_by_an_opaque_piece_percent": 43, "daylight_through_a_10_nm_film_percent": 20, "width_of_hyperbolic_range_eV": 0.0, "absorption_of_a_small_sphere_in_water_um2_per_um3": {"400 to 700 nm": 14, "700 to 1350 nm": 4.9}, "mean_interband_ε2_from_800_to_2500_nm": 35}, "ground_state": {"method": "r²SCAN", "program": "dft", "energy_above_hull_meV_per_atom": 30, "magnetic_order": "none"}, "notes_on_the_results": {"notes": ["The free electrons' plasma energy is 3.89 eV (4.4 across c and 2.7 along c). The plasmon is given for light polarised across c, where the crystal conducts best. That polarisation's ε₁ first rises through zero at 0.89 eV, but with an ε₂ of 30 that is too damped to count as a plasmon. The lowest zero that is sharp, or has little loss, is the plasmon at 13.42 eV.", "Up to 8 eV, the mean ε₂ of the transitions between bands has local peaks of 59 at 0.4 eV, 25 at 2.2 eV and 10 at 5.4 eV. For light polarised across c, the ε₂ of the transitions between bands is already over 1 at 0.3 eV, the lowest energy that is looked at, so no onset is given. A clear window, in which it stays under 1 just above the plasmon, is looked for only where the plasmon lies under 5 eV.", "At 633 nm, depending on the polarisation, it reflects 51% across c and 48% along c, a contrast of 3 points.", "Between 0.5 and 5 eV, a small sphere of it in water absorbs with its most prominent peak at 4.08 eV, where its cross-section for each volume is 64 μm² per μm³ and ε is −2.6 + 6.2i for the polarisation that absorbs most. The sphere's plasmon needs ε₁ near −3.5 and a small ε₂.", "From 0.90 eV to 1.87 eV, ε₁ is negative for one polarisation and positive for another, and that is the widest of several such stretches. But to count as hyperbolic it has to be larger in size than ε₂ in both, and no such range is 0.05 eV wide. Within that stretch it comes nearest at 1.44 eV, where ε is 7.9 + 29i across c and −8.6 + 32i along c."]}, "run_times": {"this_property": ["r²SCAN single point with independent-particle optics (6 atoms, 484 k-points, 242-point k-mesh for the optics, 132 bands, k·p interpolation between the k-points): 95 s on 4 vCPUs (AMD EPYC)."]}}